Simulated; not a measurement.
{"formula": "Th6Sb3AsP2", "space_group": "C2/m", "property": "orbital make-up of the electronic states", "method": {"name": "r²SCAN+rVV10, with Löwdin's projections of the states", "program": "our DFT code", "known_error": "In our tests on 61 crystals, our DFT code and VASP agreed within 0.05 eV on a centre and 1 point on a share nine times in ten, but another choice of orbitals often changes a share by 10 to 60% of itself, and typically moves a centre by 0.1 eV, or by 0.3 for an early metal's d and 0.7 for a metal's p."}, "notes": ["Our DFT code projects the states on free atoms' orbitals, made orthogonal by Löwdin's method, and our own script averages over energy, so counts and shares are approximate.", "A shell's centre is the mean energy of the middle 80% of its filled states, over all its element's atoms, and its marks are the means around their 10% and 90% points. Its count includes its share of the bonds, so a formally empty shell has one too.", "Energies are from the Fermi level, and states are counted down to −12 eV, or −17 for Th 6d, Sb 5s, Sb 5p, As 4s, As 4p and P 3p. A shell may have gaps between its marks, so its centre is a mean and needn't be a level. Weight in a distant band can pull a mark far out, and the centre too.", "Densities of states are of both spins, and are converged to about 5%, except beside narrow peaks and in dips. Those at the Fermi level are averaged over about 0.1 eV, so beside a steep edge they take in its tail.", "The rest of the states lies in shells that aren't named, such as most elements' outer s, or in no orbital, as between the atoms. Most metals' empty p shells aren't projected on, so their neighbours' counts and shares take in part of that weight.", "The d shell of Th is wide enough to take in part of the neighbours' states, so its weight in the filled states and at the Fermi level can be too high.", "The f shell of Th is empty in the free atom, so its count is mixed in from other states, and its weight in the filled states and at the Fermi level depends much on the projection.", "These states are calculated without spin–orbit coupling, which would split Sb 5p, Th 5f and Th 6d."], "structure": {"cell": {"a": 7.443, "b": 12.895, "c": 7.596, "beta": 109.06}, "sites": [["Th", "4i", 0.2312, 0, 0.717], ["Th", "8j", 0.2437, 0.3295, 0.7196], ["Sb", "2a", 0, 0, 0], ["Sb", "4g", 0, 0.3362, 0], ["As", "2d", 0, 0.5, 0.5], ["P", "4h", 0, 0.1672, 0.5]], "relaxed_in": "r²SCAN+rVV10", "starting_structure": "a calculated one from the Alexandria database"}, "values": {"filled_shells": {"Th 6d": {"electrons_per_atom": 2.7, "centre_eV": null, "lower_mark_eV": null, "upper_mark_eV": -0.5}, "Th 5f": {"electrons_per_atom": 0.5, "centre_eV": -1.86, "lower_mark_eV": -5.1, "upper_mark_eV": -0.2}, "Sb 5s": {"electrons_per_atom": 1.4, "centre_eV": -9.43, "lower_mark_eV": -9.8, "upper_mark_eV": -8.5}, "Sb 5p": {"electrons_per_atom": 3.6, "centre_eV": -2.66, "lower_mark_eV": -4.2, "upper_mark_eV": -1.6}, "As 4s": {"electrons_per_atom": 1.4, "centre_eV": -11.15, "lower_mark_eV": -11.3, "upper_mark_eV": -9.9}, "As 4p": {"electrons_per_atom": 3.6, "centre_eV": -3.29, "lower_mark_eV": -4.5, "upper_mark_eV": -2.1}, "P 3p": {"electrons_per_atom": 3.6, "centre_eV": -3.44, "lower_mark_eV": -4.5, "upper_mark_eV": -2.3}}, "states_at_the_fermi_level_per_eV_per_atom": 0.39, "mean_states_per_eV_per_atom_in_ranges_from_the_fermi_level": {"−1.5 to 0 eV": 0.34, "−0.3 to 0 eV": 0.39, "0 to 0.3 eV": 0.52, "0 to 1.5 eV": 1.06}, "shares_at_the_fermi_level_percent": {"Th 6d": 59, "Th 5f": 28, "Sb 5p": 5, "P 3p": 2, "As 4p": 1, "the rest": 5}, "states_at_the_fermi_level_per_eV_per_atom_of_its_element": {"Th 6d": 0.45, "Th 5f": 0.22, "Sb 5s": 0.002, "Sb 5p": 0.078, "As 4s": 0.003, "As 4p": 0.047, "P 3p": 0.037}}, "ground_state": {"method": "r²SCAN+rVV10", "program": "our DFT code", "energy_above_hull_meV_per_atom": 0, "magnetic_order": "none"}, "notes_on_the_results": {"notes": ["Part of Th 6d lies far down, among the s bands, which pull its lower mark down to −8.1 eV, and can pull its centre too, which comes out at −2.93 eV, so neither is given as a value.", "Within 1.5 eV of the Fermi level the density of states, per eV and atom and averaged over about 0.1 eV, is highest (2.55) at the upper end of that range. Within 1.5 eV of the Fermi level it is lowest (0.18) at −1.30 eV."]}, "run_times": {"this_property": ["Our DFT code, r²SCAN+rVV10 single point with density of states (12 atoms, 180 k-points, 1,089-point k-mesh for the density of states): 81 s on 16 vCPUs (Intel Xeon)."]}}